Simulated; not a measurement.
{"formula": "CaPt4Tl", "space_group": "F-43m", "property": "relaxed structure and formation energy", "method": {"name": "r²SCAN", "program": "our DFT code", "known_error": "On alloys and other crystals with few anions or none in our tests, it missed measured formation enthalpies by 0.05 eV per atom and volumes by 1.5% on average. Its competing phases and elements may have used any of our builds. Put on one zero, their energies agreed within 0.13 meV per atom in nine of ten, but about one magnetic run in fifty ended in another state."}, "notes": ["A learned potential took the relaxation's first steps, and DFT finished it. No distortion of lower symmetry was looked for, except any that an order of spins or orbitals brings, so the crystal may be unstable against one.", "The values with spin–orbit coupling rest on a further run, with no atom moved. All the others leave it out. In our tests on six compounds, our DFT code and VASP differed by 0.01 eV per atom on average in the coupling's effect on the formation energy.", "The hull is built from a list of measured and predicted phases of these elements, in the same method. Most of those were relaxed by a learned potential and then loosely by DFT, which in a few left the potential's cell as it was.", "In our tests the cohesive energies of 22 transition metals missed by 0.4 eV per atom on average, and a compound carries its elements' errors in proportion.", "Without spin–orbit coupling, which lowers free atoms of Tl, Pb, Bi and Po, the cohesive energy is too high.", "The states at the Fermi level are averaged over about 0.1 eV.", "The formation energy is relative to fcc Ca, fcc Pt and hcp Tl.", "Our list of phases has no other structure of this formula, so none was compared."], "values": {"formation_energy_eV_per_atom": -0.656, "energy_above_hull_meV_per_atom": 0, "cohesive_energy_eV_per_atom": 5.14, "band_gap_eV": 0.0, "states_at_fermi_level_per_eV_per_atom": 0.29, "unenhanced_sommerfeld_coefficient_mJ_per_K2_per_mol_of_atoms": 0.68, "density_g_per_cm3": 15.27, "volume_Å3_per_atom": 18.58, "magnetic_order": "none", "formation_energy_with_spin_orbit_eV_per_atom": -0.614, "band_gap_with_spin_orbit_eV": 0.0, "states_at_fermi_level_with_spin_orbit_per_eV_per_atom": 0.32, "dimensions_of_bonding": 3, "is_polar": false, "nearest_neighbours_Å": {"Pt–Pt": 2.69, "Ca–Pt": 3.17, "Pt–Tl": 3.17}, "neighbours": {"Ca": "12 Pt at 3.17 Å and 4 Tl at 3.31 Å", "Pt": "6 Pt (3 at 2.69 and 3 at 2.71 Å), 3 Tl at 3.17 Å and 3 Ca at 3.17 Å [icosahedron]", "Tl": "12 Pt at 3.17 Å and 4 Ca at 3.31 Å"}, "lowest_mixture_of_other_formulas": [{"formula": "Ca3Pt8Tl", "space_group": "R3m", "share_of_atoms": 0.5, "formation_energy_eV_per_atom": -0.852, "structure_is_from": "Alexandria"}, {"formula": "PtTl", "space_group": "P6_3/mmc", "share_of_atoms": 0.25, "formation_energy_eV_per_atom": -0.188, "structure_is_from": "OQMD"}, {"formula": "CaPt5", "space_group": "P6/mmm", "share_of_atoms": 0.25, "formation_energy_eV_per_atom": -0.589, "structure_is_from": "the Materials Project"}], "energy_above_that_mixture_meV_per_atom": -36}, "structure": {"cell": {"a": 7.639}, "sites": [["Ca", "4a", 0, 0, 0], ["Pt", "16e", 0.6247, 0.6247, 0.6247], ["Tl", "4c", 0.25, 0.25, 0.25]], "relaxed_in": "r²SCAN", "before_relaxation": {"source": "a calculated one, made by putting other elements into a structure from the Materials Project or the Crystallography Open Database and relaxing it with the learned potential PET-OMat", "space_group": "F-43m", "cell": {"a": 7.708}, "sites": [["Ca", "4a", 0, 0, 0], ["Pt", "16e", 0.6248, 0.6248, 0.6248], ["Tl", "4c", 0.25, 0.25, 0.25]]}}, "notes_on_the_results": {"notes": ["The relaxed crystal is itself among the listed phases, one from Alexandria.", "No lower state came from starting with parallel spins."]}, "run_times": {"relaxation_and_ground_state": ["The learned potential PET-MAD, first guess at the structure, which DFT may not use (6 atoms): 14 s on 4 vCPUs (AMD EPYC).", "Our DFT code, r²SCAN single point, 5 runs (6 atoms): from 4 s (7×7×7 k-mesh, light settings) to 9 s (7×7×7 k-mesh, spin-polarised, light settings) on 4 vCPUs (Intel Xeon), summing to 33 s.", "Our DFT code, r²SCAN relaxation (6 atoms, 7×7×7 k-mesh, 3 steps): 8 s on 4 vCPUs (Intel Xeon).", "Our DFT code, r²SCAN single point with band energies (6 atoms, 432 k-points, bands at 72 k-points): 15 s on 4 vCPUs (Intel Xeon).", "Our DFT code, r²SCAN single point with density of states (6 atoms, 6×6×6 k-mesh, 12×12×12 k-mesh for the density of states): 10 s on 4 vCPUs (Intel Xeon).", "Our DFT code, r²SCAN+SOC single point with density of states (6 atoms, 6×6×6 k-mesh, 12×12×12 k-mesh for the density of states): 12 s on 16 vCPUs (Intel Xeon).", "Together these used 8.5 vCPU-minutes."]}}